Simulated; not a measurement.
{"formula": "CaY2In9", "space_group": "P4/mmm", "property": "electric field gradients and quadrupole couplings", "method": {"name": "r²SCAN", "program": "dft", "known_error": "In our tests on 74 crystals, 83 quadrupole couplings of various elements lay typically 10% from the measured ones, and within 25% four times in five, though small ones can be far off."}, "notes": ["The gradients are for atoms at rest. Vzz is the tensor's principal value of largest size. A coupling is the size of eQVzz/h, for the isotope's tabulated quadrupole moment Q (Stone, IAEA, INDC(NDS)-0833, 2021). A site's number counts its element's sites in the structure's order.", "Spin–orbit coupling is left out, which can move the gradients at and beside In. In our tests it moved some heavy elements' by next to nothing, and Bi's in Bi₂Se₃ by over half."], "caution": "Some of these results are doubtful; see the notes after them.", "values": {"sites": {"Ca": {"Vzz_1e21_V_per_m2": 0.38, "asymmetry": 0.0, "isotope": "43Ca", "quadrupole_coupling_size_MHz": 0.377, "highest_NQR_line_MHz": 0.081}, "Y": {"Vzz_1e21_V_per_m2": -0.58, "asymmetry": 0.0}, "In1": {"Vzz_1e21_V_per_m2": 7.0, "asymmetry": 0.0, "Vzz_axis": "along c", "isotope": "115In", "quadrupole_coupling_size_MHz": 131, "highest_NQR_line_MHz": 21.8}, "In2": {"Vzz_1e21_V_per_m2": 12.3, "asymmetry": 0.08, "Vzz_axis": "at right angles to c", "isotope": "115In", "quadrupole_coupling_size_MHz": 230, "highest_NQR_line_MHz": 38.3}, "In3": {"Vzz_1e21_V_per_m2": 11.6, "asymmetry": 0.0, "Vzz_axis": "along c", "isotope": "115In", "quadrupole_coupling_size_MHz": 217, "highest_NQR_line_MHz": 36.2}, "In4": {"Vzz_1e21_V_per_m2": 9.58, "asymmetry": 0.05, "Vzz_axis": "at right angles to c", "isotope": "115In", "quadrupole_coupling_size_MHz": 179, "highest_NQR_line_MHz": 29.8}}}, "structure": {"cell": {"a": 4.63, "c": 13.91}, "sites": [["Ca", "1a", 0, 0, 0], ["Y", "2g", 0, 0, 0.3362], ["In", "1c", 0.5, 0.5, 0], ["In", "2e", 0, 0.5, 0.5], ["In", "2h", 0.5, 0.5, 0.3337], ["In", "4i", 0, 0.5, 0.168]], "relaxed_in": "r²SCAN", "starting_structure": "a calculated one from the Alexandria database"}, "ground_state": {"method": "r²SCAN", "program": "dft", "energy_above_hull_meV_per_atom": 12, "magnetic_order": "none"}, "notes_on_the_results": {"notes": ["By Löwdin's projections, In2's p orbital along the axis of Vzz holds 0.56 electrons, and the two across it 0.73 each on average; In3's p orbital along the axis of Vzz holds 0.56 electrons, and the two across it 0.73 each on average; In4's p orbital along the axis of Vzz holds 0.57 electrons, and the two across it 0.72 each on average. These counts move charge from anions to cations, so they compare only between sites with like neighbours, and to about 0.03 electron. In our tests an imbalance of under 0.2 electron followed the gradient poorly.", "At Ca and Y, a coarser mesh of k-points may change the gradient by up to a quarter, or by 0.04 × 10²¹ V/m² where it is small."]}, "run_times": {"this_property": ["r²SCAN single point with electric field gradients (12 atoms, 600 k-points): 12 s on 16 vCPUs (AMD EPYC).", "r²SCAN single point with electric field gradients (12 atoms, 288 k-points): 29 s on 4 vCPUs (AMD EPYC).", "r²SCAN single point (12 atoms, 288 k-points): 41 s on 4 vCPUs (AMD EPYC).", "Together these used 7.9 vCPU-minutes."]}}